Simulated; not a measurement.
{"formula": "CaNi12B6", "space_group": "R-3m", "property": "optical response and colour of a metal", "method": {"name": "r²SCAN", "program": "dft", "known_error": "In our tests on 21 metals, its reflectance near 633 nm missed the measured one by 4 percentage points in the median, but by 19 to 28 in copper, TiN and AuAl₂, and in an earlier test by 38 in VN."}, "notes": ["The spectrum is that of independent particles, without local fields or spin–orbit coupling. The free electrons' damping isn't calculated, but taken as 0.1 eV. The transitions between bands are smeared by 0.1 eV, and their lifetimes, which would smooth peaks and dips, are left out.", "A reflectance is a flat surface's at normal incidence, and the colour is that of its mirror reflection in daylight. They and ε are means over polarisations. The film is free-standing and has that mean ε, and the sunlight is AM1.5G. The sphere is far smaller than the wavelength, and a value for a range is a mean over photon energy.", "The lowest plasmon is taken as the first energy at which ε₁ rises through zero with an ε₂ under 2, or under 5 if that zero is sharp. The strongest peak of energy loss can lie far higher. Over 8 eV ε₁ often grazes zero, so the plasmon can be many eV wide, and another zero could have counted. Its energy hasn't been tested against measurement."], "structure": {"cell": {"a": 9.448, "c": 7.328}, "sites": [["Ca", "3a", 0, 0, 0], ["Ni", "18g", 0.3689, 0, 0.5], ["Ni", "18h", 0.0897, 0.9103, 0.367], ["B", "18h", 0.1433, 0.8567, 0.6217]], "relaxed_in": "r²SCAN", "starting_structure": "a measured one from the Crystallography Open Database"}, "values": {"unscreened_plasma_energy_of_free_electrons_eV": 3.29, "polarisation_of_plasmon_and_onset": "none, as they are those of the mean ε", "lowest_plasmon_eV": 13.24, "interband_onset_eV": null, "reflectance_percent": {"450 nm": 49, "550 nm": 54, "633 nm": 60, "650 nm": 60}, "permittivity_at_633_nm": {"ε1": -6.0, "ε2": 19}, "interband_ε2": {"0.5 eV": 81, "0.75 eV": 51, "1 eV": 46, "1.25 eV": 27, "1.5 eV": 25, "2 eV": 18, "3 eV": 9.4, "5 eV": 7.3}, "plasmonic_quality_−ε1/ε2_at_633_nm": 0.32, "colour_CIELAB": {"L*": 79, "a*": 1, "b*": 6, "C*": 6}, "sunlight_absorbed_by_an_opaque_piece_percent": 40, "daylight_through_a_10_nm_film_percent": 28, "width_of_hyperbolic_range_eV": 0.0, "absorption_of_a_small_sphere_in_water_um2_per_um3": {"400 to 700 nm": 20, "700 to 1350 nm": 5.2}, "mean_interband_ε2_from_800_to_2500_nm": 42}, "ground_state": {"method": "r²SCAN", "program": "dft", "energy_above_hull_meV_per_atom": 0, "magnetic_order": "none"}, "notes_on_the_results": {"notes": ["The mean ε₁ first rises through zero at 3.53 eV, but with an ε₂ of 8.1 that is too damped to count as a plasmon. The lowest zero that is sharp, or has little loss, is the plasmon at 13.24 eV.", "The mean ε₂ of the transitions between bands is already over 1 at 0.3 eV, the lowest energy that is looked at, so no onset is given. A clear window, in which it stays under 1 just above the plasmon, is looked for only where the plasmon lies under 5 eV.", "The absorption of a small sphere of it in water has no strong, clear peak between 0.5 and 5 eV, but rises to 58 μm² per μm³ by 5 eV. The sphere's plasmon needs ε₁ near −3.5 and a small ε₂.", "From 2.92 eV to 3.89 eV, ε₁ is negative for one polarisation and positive for another, and that is the widest of several such stretches. But to count as hyperbolic it has to be larger in size than ε₂ in both, and no such range is 0.05 eV wide. Within that stretch it comes nearest at 3.38 eV, where ε is −1.5 + 8.7i across c and 1.3 + 7.8i along c."]}, "run_times": {"this_property": ["r²SCAN single point with independent-particle optics (19 atoms, 350 k-points, 130 empty bands): 38 min on 4 vCPUs (AMD EPYC)."]}}